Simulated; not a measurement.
{"formula": "NaLiPb2Cl6", "space_group": "R3", "property": "refractive index and optical absorption", "method": {"name": "r²SCAN+rVV10 by independent particles, moved to HSE06's gap, without excitons, local fields, phonons or spin–orbit coupling", "program": "dft", "known_error": "In our tests on 54 crystals with direct gaps over 1.2 eV, it missed the refractive index measured below the gap by 3% on average, while Abbe numbers were about a quarter too high, and absorption near the edge was often only half the measured."}, "notes": ["The onsets share the error of HSE06's gap. In our tests on 56 compounds of Tl, Pb or Bi, HSE06 without spin–orbit coupling missed the measured gap by 0.5 eV on average, and was usually too wide.", "If this is a halide perovskite, its gap with the coupling is far too narrow: in our tests by 0.5 eV with germanium, and in static cubic cells by 1.1 to 2.1 with tin and 1.5 with lead.", "Coordinates of k are in the reciprocal axes of the conventional cell.", "The remaining notes are on the crystal's structure and ground state.", "Without spin–orbit coupling, the gap in r²SCAN+rVV10 of a halide of Tl or Pb is typically about 10% too narrow.", "With spin–orbit coupling a gap in r²SCAN+rVV10 is usually too narrow, so it needn't be nearer the real one than the gap without."], "caution": "Some of these results are doubtful; see the notes after them.", "structure": {"cell": {"a": 7.042, "c": 17.984}, "sites": [["Na", "3a", 0, 0, 0], ["Li", "3a", 0, 0, 0.4989], ["Pb", "3a", 0, 0, 0.2933], ["Pb", "3a", 0, 0, 0.795], ["Cl", "9b", 0.0612, 0.3373, 0.5685], ["Cl", "9b", 0.0694, 0.7083, 0.0722]], "relaxed_in": "r²SCAN+rVV10", "starting_structure": "a calculated one from the Alexandria database"}, "values": {"refractive_index_at_long_wavelengths": 1.92, "electronic_permittivity": 3.7, "refractive_index_at_589_nm": 1.98, "refractive_index_at_589_nm_by_polarisation": {"across c": 1.99, "along c": 1.96}, "birefringence_at_long_wavelengths": 0.03, "birefringence_at_589_nm": 0.034, "abbe_number": 24, "onset_of_direct_absorption_at_1_per_μm_eV": 5.22, "onset_above_band_gap_eV": 0.31, "onset_of_direct_absorption_at_10_per_μm_eV": 5.23, "direct_absorption_at_589_nm_per_μm": 0, "efficiency_of_an_ideal_solar_cell_0.5_μm_thick_by_direct_absorption_percent": 0.0}, "ground_state": {"method": "r²SCAN+rVV10", "program": "dft", "energy_above_hull_meV_per_atom": 44, "magnetic_order": "none"}, "notes_on_the_results": {"notes": ["Every transition is moved up by 0.65 eV, which makes the least direct gap 5.22 eV, as in HSE06. The band gap in HSE06 is 4.91 eV, and without phonons nothing is absorbed between the two.", "The transition across r²SCAN+rVV10's least direct gap, at a point near k = (0, 0, 1.33), is allowed: its Kane energy 2|p|²/m is 1.07 eV, as a mean over polarisations (0.00 across c and 3.2 along c).", "Up to 12 eV, the mean ε₂, smoothed by 0.1 eV, has peaks of 6.0 at 5.4 eV, 7.8 at 6.4 eV and 4.8 at 11.7 eV.", "Spin–orbit coupling, which is left out, narrows the least direct gap by 1.05 eV, and may move the onsets by as much."]}, "run_times": {"this_property": ["HSE06 single point with band energies (10 atoms, 3×3×3 k-mesh, bands at 6 k-points): 12 s on 16 vCPUs (AMD EPYC).", "r²SCAN+rVV10 single point with independent-particle optics (10 atoms, 4×4×4 k-mesh, 88 bands, k·p interpolation between the k-points): 45 s on 4 vCPUs (Intel Xeon).", "r²SCAN+rVV10 single point with independent-particle optics (10 atoms, 4×4×4 k-mesh, 1 k-point for the optics, 27 empty bands): 17 s on 4 vCPUs (AMD EPYC).", "Together these used 7.3 vCPU-minutes."]}}